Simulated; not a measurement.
{"formula": "Cu2CoSiS4", "space_group": "I-42m", "property": "orbital make-up of the electronic states", "method": {"name": "r²SCAN, with Löwdin's projections of the states", "program": "our DFT code", "known_error": "In our tests on 61 crystals, our DFT code and VASP agreed within 0.05 eV on a centre and 1 point on a share nine times in ten, but another choice of orbitals often changes a share by 10 to 60% of itself, and typically moves a centre by 0.1 eV, or by 0.3 for an early metal's d and 0.7 for a metal's p."}, "notes": ["Our DFT code projects the states on free atoms' orbitals, made orthogonal by Löwdin's method, and our own script averages over energy, so counts and shares are approximate.", "A shell's centre is the mean energy of the middle 80% of its filled states, over all its element's atoms, and its marks are the means around their 10% and 90% points. Its count includes its share of the bonds, so a formally empty shell has one too.", "Energies are from the valence-band top, and states are counted down to −12 eV, or −17 for Si 3p and S 3p. A shell may have gaps between its marks, so its centre is a mean and needn't be a level. Weight in a distant band can pull a mark far out, and the centre too.", "The shares of the highest filled and the lowest empty state are means over any states that are degenerate with them. Those within 0.3 eV can differ, since a flatter band nearby can outweigh that state.", "The rest of the states lies in shells that aren't named, such as most elements' outer s, or in no orbital, as between the atoms. Most metals' empty p shells aren't projected on, so their neighbours' counts and shares take in part of that weight.", "The remaining notes are on the crystal's structure and ground state.", "r²SCAN can choose the wrong magnetic order, or give one to a crystal that really has none."], "caution": "The crystal's structure or ground state is in some doubt; see the notes after the results.", "structure": {"cell": {"a": 5.195, "c": 10.418}, "sites": [["Cu", "4d", 0, 0.5, 0.25], ["Co", "2a", 0, 0, 0], ["Si", "2b", 0, 0, 0.5], ["S", "8i", 0.2376, 0.2376, 0.3785]], "relaxed_in": "r²SCAN", "starting_structure": "a measured one from the Crystallography Open Database"}, "values": {"filled_shells": {"Cu 3d": {"electrons_per_atom": 9.7, "centre_eV": -2.11, "lower_mark_eV": -4.2, "upper_mark_eV": -0.9}, "Co 3d": {"electrons_per_atom": 7.5, "centre_eV": -2.98, "lower_mark_eV": -5.2, "upper_mark_eV": -1.2}, "Si 3p": {"electrons_per_atom": 2.2, "centre_eV": null, "lower_mark_eV": null, "upper_mark_eV": -2.7}, "S 3p": {"electrons_per_atom": 4.8, "centre_eV": -4.52, "lower_mark_eV": -6.9, "upper_mark_eV": -1.2}}, "shares_within_0.3_eV_of_the_valence_band_top_percent": {"S 3p": 42, "Cu 3d": 37, "Co 3d": 16, "Si 3p": 1, "the rest": 4}, "shares_within_0.3_eV_of_the_conduction_band_bottom_percent": {"Co 3d": 71, "S 3p": 12, "Si 3p": 4, "Cu 3d": 4, "the rest": 9}, "shares_of_the_highest_filled_state_percent": {"S 3p": 47, "Cu 3d": 35, "Co 3d": 15, "the rest": 2}, "shares_of_the_lowest_empty_state_percent": {"Co 3d": 69, "S 3p": 11, "Si 3p": 6, "Cu 3d": 4, "the rest": 10}}, "ground_state": {"method": "r²SCAN", "program": "our DFT code", "energy_above_hull_meV_per_atom": 0, "magnetic_order": "antiferromagnetic"}, "notes_on_the_results": {"notes": ["Part of Si 3p lies far down, among the s bands, which pull its lower mark down to −14.4 eV, and can pull its centre too, which comes out at −7.99 eV, so neither is given as a value.", "The remaining notes are on the crystal's structure and ground state.", "Without a U, the gap in r²SCAN of a compound with moments on an open d shell can be several times too narrow."]}, "run_times": {"this_property": ["Our DFT code, r²SCAN single point with density of states (16 atoms, 7×7×7 k-mesh, 12×12×12 k-mesh for the density of states, spin-polarised): 2.6 min on 16 vCPUs (AMD EPYC)."]}}